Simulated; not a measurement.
{"property": "how strain changes a hop's barrier", "host": "zinc-blende AlAs", "formula": "AlAs", "defect": "Hf on a site of Al paired with a vacancy of Al", "symbol": "Hf_Al–v_Al", "method": "Plane-wave PAW DFT, in a supercell of 256 sites with one k-point away from Γ, Gaussian smearing of 0.01 eV and no symmetry, at 0 K and without vibrations, dispersion or spin–orbit coupling. The starts are the lowest form and the highest saddle of the lowest path for long-range travel that a search with elastic bands had found in r²SCAN, without strain and with an older build. That path keeps the vacancy within 5.6 Å of the guest. r²SCAN relaxed the atoms to 0.005 eV/Å without strain, and to 0.01 at each strain of the series. The saddle, to twice those forces, came from a minimum-mode search that tested its curvature and order once but not its ends, and was mostly followed by relaxations across that mode and our own Newton steps along it. HSE06 and PBEsol each moved the atoms again, without strain. Each method has its own lattice and elastic constants, and its cutoff's middle is 450 eV in r²SCAN, 390 eV in HSE06 and 390 eV in PBEsol. Each relaxed cell was searched for lower electronic states. A strained one starts from the unstrained structure and magnetic order, so another form may come lower under strain. Dipoles come from the stress less the perfect supercell's, averaged over the defect's own symmetry. Charged formation energies have Kumagai and Oba's correction, with r²SCAN's static permittivity and its slope in the strain. Their dipoles take the band edge's own slope, in place of the program's estimated offset. A barrier is a plain difference of energies.", "known_error": "This kind missed its check against measurements. The main methods missed five measured migration volumes, all small, by 93% of their mean size on average. Only one was in a host with a gap, germanium, where r²SCAN has the right sign but over twice the size. No saddle's anisotropy was checked. A migration volume can depend on the supercell's size, mostly in oxides and Ge. In r²SCAN a larger supercell changed 13 of 77 migration volumes by over 10% and 0.5 Å³, with a median of 19% among those. Ten of them were among the 32 in oxides, and two among the five in Ge.", "definitions": "Strain and stress are positive in tension. The conventional cell's a lies along x and its b in the plane of x and y, and tensors are listed as xx, yy, zz, yz, xz and xy. The elastic dipole is minus the formation energy's slope in the strain, with the atoms' chemical potentials fixed. The relaxation volume is that energy's slope in the pressure, where 1 Å³ is 6.24 meV/GPa. It's the crystal's change of volume at a fixed number of sites. An atom's listed neighbours are only its nearest, and may leave out bonds that are over about a tenth longer. So these volumes and the series leave out the new site that a vacancy's atom may take elsewhere, which its formation volume and enthalpy would include. A charged defect's values depend on where its electrons go, and have the Fermi level tied to the valence band's top unless they name the conduction band. Where a strain splits either edge, dipoles and slopes take its mean. The barrier is the saddle's energy over the lowest form's, which needn't lie beside it, and leaves out the defect's formation. The migration dipole is the saddle's less the mean over the lowest form's orientations, and a positive migration volume means that pressure raises the barrier. Under biaxial strain the crystal is a film on the named plane with a free face, and under uniaxial stress a bar along the named direction with free sides, both by linear elasticity. Slopes are for the printed orientation under each equivalent plane or direction. The series takes at each sign the one that lowers the energy most, as if the defect could turn, and does so for the form and the saddle separately, so it gives the easiest copy of this hop, which needn't be enough for long-range travel. The barrier's slopes hold only while a strain splits the lowest form's orientations by less than kT.", "notes": ["This charge needn't be the stable one at a given Fermi level.", "At a biaxial strain of +2% in r²SCAN, the saddle may have changed its form, as an atom moved 0.43 Å."], "host_crystal": {"space_group": "F-43m", "a_b_c_Å": {"r²SCAN": [5.679, 5.679, 5.679], "HSE06": [5.683, 5.683, 5.683], "PBEsol": [5.674, 5.674, 5.674]}, "volume_per_atom_Å3": {"r²SCAN": 22.89, "HSE06": 22.94, "PBEsol": 22.84}, "bulk_modulus_GPa": {"r²SCAN": 76, "HSE06": 76, "PBEsol": 72}, "elastic_constants_in_r²SCAN_GPa": {"C11": 116, "C12": 55, "C44": 58}, "band_gap_eV": {"r²SCAN": 1.81, "HSE06": 2.09, "PBEsol": 1.34}, "gap_under_pressure_meV_per_GPa": {"r²SCAN": -19.6, "HSE06": -21.4, "PBEsol": -23.3}}, "lowest_form": {"charge": -2, "net_spin_μB": 0, "structure_in_r²SCAN": {"point_group_within_0.04_Å": "mm2", "in_words": "One Hf lies between the sites, with 1 As at 2.45 Å, 4 As at 2.77 Å and 2 Al at 3.08 Å. A site of Al, which in the perfect crystal has 4 neighbours at a mean 2.46 Å, is empty, with 1 As at 2.23 Å, 2 As at 2.41 Å and 1 As at 2.57 Å from its middle. A second has the same distances.", "nearest_atoms_Å": ["Hf 0.00 0.00 -0.56", "As -2.71 2.71 1.58", "As 2.71 -2.71 1.58", "As -0.03 -2.70 -1.15", "As 2.70 0.03 -1.15", "As -2.70 -0.03 -1.15", "As 0.03 2.70 -1.15", "As 0.00 0.00 1.89", "Al -1.57 -1.57 -2.70", "Al 1.57 1.57 -2.70"]}, "Bader_charges_and_volumes_in_r²SCAN": "Hf +1.87 e and 15.2 Å³; the perfect host's Al +2.11 e and 7.2 Å³; the perfect host's As -2.11 e and 38.6 Å³", "elastic_dipole_eV": {"r²SCAN": [-5.2, -5.2, -0.2, 0.0, 0.0, 1.9], "HSE06": [-5.4, -5.4, -0.5, 0.0, 0.0, 2.0], "PBEsol": [-7.5, -7.5, -3.7, 0.0, 0.0, 1.9]}, "relaxation_volume_Å3": {"r²SCAN": -7.5, "HSE06": -8.1, "PBEsol": -13.9}, "relaxation_volume_with_the_Fermi_level_at_the_conduction_band_Å3": {"r²SCAN": -1.2, "HSE06": -1.2, "PBEsol": -6.4}}, "saddle": {"charge": -2, "net_spin_μB": 0, "structure_in_r²SCAN": {"point_group_within_0.04_Å": "m", "in_words": "One Hf has 4 As at 2.52 to 2.61 Å and 1 Al at 3.20 Å, and lies on a site of Al, which in the perfect crystal has 4 neighbours at a mean 2.46 Å. One Al lies between the sites, with 1 As at 2.31 Å, 2 As at 2.64 Å and 1 Hf at 3.20 Å. A site of Al, which in the perfect crystal has 4 neighbours at a mean 2.46 Å, is empty, with 1 As at 2.21 Å, 2 As at 2.37 to 2.42 Å and 1 As at 2.59 Å from its middle. A second has the same distances. The host's other largest moves are Al by 0.32 Å.", "nearest_atoms_Å": ["Hf 2.05 -1.11 1.11", "Al -0.24 0.47 -0.47", "As -2.18 3.02 2.37", "As -2.18 -2.37 -3.02", "As -2.54 0.32 -0.32", "As 0.45 0.33 2.42", "As 0.45 -2.42 -0.33", "As 0.52 0.39 -2.99", "As 0.52 2.99 -0.39", "As 3.48 -2.64 2.64", "As 3.42 0.46 -0.46", "Al 2.06 1.95 -1.95"]}, "Bader_charges_and_volumes_in_r²SCAN": "Hf +1.74 e and 16.8 Å³; Al +1.88 e and 9.0 Å³", "elastic_dipole_eV": {"r²SCAN": [2.5, -3.3, -3.3, -3.1, -1.0, 1.0], "HSE06": [1.8, -4.0, -4.0, -3.3, -0.9, 0.9], "PBEsol": [-1.8, -6.5, -6.5, -3.5, -0.9, 0.9]}, "relaxation_volume_Å3": {"r²SCAN": -2.9, "HSE06": -4.3, "PBEsol": -11.0}, "relaxation_volume_with_the_Fermi_level_at_the_conduction_band_Å3": {"r²SCAN": 3.4, "HSE06": 2.5, "PBEsol": -3.5}}, "hop": {"largest_moves_between_its_ends": "Al by (0.0, 2.7, 2.7) Å", "barrier_eV": {"r²SCAN": 1.84, "HSE06": 1.88, "PBEsol": 1.68}, "migration_dipole_eV": {"r²SCAN": [6.0, 0.3, 0.3, -3.1, -1.0, 1.0], "HSE06": [5.7, -0.2, -0.2, -3.3, -0.9, 0.9], "PBEsol": [4.5, -0.3, -0.3, -3.5, -0.9, 0.9]}, "migration_volume_Å3": {"r²SCAN": 4.6, "HSE06": 3.8, "PBEsol": 2.9}, "slopes_of_the_barrier": {"meV_per_%_of_biaxial_strain": {"(0 0 1), (0 1 0)": {"r²SCAN": -60, "HSE06": -56, "PBEsol": -45}, "(1 0 0)": {"r²SCAN": 52, "HSE06": 57, "PBEsol": 50}}, "meV_per_%_of_strain_under_uniaxial_stress": {"[1 1 0], [1 0 -1]": {"r²SCAN": -40, "HSE06": -37, "PBEsol": -32}, "[1 -1 0], [1 0 1]": {"r²SCAN": -19, "HSE06": -19, "PBEsol": -12}, "[0 1 1]": {"r²SCAN": 56, "HSE06": 62, "PBEsol": 60}, "[0 1 -1]": {"r²SCAN": -6, "HSE06": -6, "PBEsol": -11}}}, "classical_rates_with_an_assumed_prefactor_of_1e13_per_s": {"at_400_°C": {"log10_of_hops_per_s": {"r²SCAN": -0.8, "HSE06": -1.1, "PBEsol": 0.4}, "factor_at_1_GPa_of_pressure": {"r²SCAN": 0.61, "HSE06": 0.67, "PBEsol": 0.73}, "range_of_the_methods_in_decades": 1.5}}}, "agreement_of_the_methods": "Each of the defect's volumes and slopes has 3 methods. Of the 11 that aren't close to zero, they differ on the sign of 1 (the volume of the saddle at the conduction band), and their range is a median 37% of the largest size.", "series_in_r²SCAN": {"hydrostatic_pressure": {"volume_change_%": [-1.5, 0.0, 1.5], "pressure_GPa": [1.17, 0.0, -1.1], "lowest_form": {"mean_distance_from_Hf_to_its_1_nearest_As_Å": [2.44, 2.446, 2.453], "mean_distance_from_an_empty_site_of_Al_to_its_neighbours_Å": [2.382, 2.405, 2.429]}, "saddle": {"mean_distance_from_Hf_to_its_4_nearest_As_Å": [2.554, 2.56, 2.567], "mean_distance_from_an_empty_site_of_Al_to_its_neighbours_less_any_that_has_left_its_site_Å": [2.364, 2.394, 2.425]}, "barrier_eV": [1.866, 1.837, 1.801]}, "biaxial_strain_on_(0 0 1)_unless_another_is_named": {"strain_%": [-2.0, -1.0, 0.0, 1.0, 2.0], "stress_GPa": [-2.55, -1.23, 0.0, 1.15, 2.24], "volume_change_per_unit_strain": 1.05, "lowest_form": {"plane": ["(0 0 1)", "(0 0 1)", null, "(0 1 0)", "(0 1 0)"], "mean_distance_from_Hf_to_its_1_nearest_As_Å": [2.443, 2.445, 2.446, 2.452, 2.458], "mean_distance_from_an_empty_site_of_Al_to_its_neighbours_Å": [2.38, 2.393, 2.405, 2.423, 2.442]}, "saddle": {"plane": ["(1 0 0)", "(1 0 0)", null, "(0 0 1)", "(0 0 1)"], "mean_distance_from_Hf_to_its_4_nearest_As_Å": [2.553, 2.557, 2.56, 2.566, 2.57], "mean_distance_from_an_empty_site_of_Al_to_its_neighbours_less_any_that_has_left_its_site_Å": [2.349, 2.371, 2.394, 2.424, 2.441]}, "barrier_eV": [1.841, 1.845, 1.837, 1.781, 1.718]}, "uniaxial_stress_along_[1 1 0]_unless_another_is_named": {"strain_%": [-1.0, 0.0, 1.0], "stress_GPa": [-1.2, 0.0, 1.15], "volume_change_per_unit_strain": 0.52, "lowest_form": {"direction": ["[1 -1 0]", null, "[1 0 -1]"], "mean_distance_from_Hf_to_its_1_nearest_As_Å": [2.446, 2.446, 2.449], "mean_distance_from_an_empty_site_of_Al_to_its_neighbours_Å": [2.398, 2.405, 2.414]}, "saddle": {"direction": ["[0 1 1]", null, "[1 1 0]"], "mean_distance_from_Hf_to_its_4_nearest_As_Å": [2.56, 2.56, 2.563], "mean_distance_from_an_empty_site_of_Al_to_its_neighbours_less_any_that_has_left_its_site_Å": [2.38, 2.394, 2.409]}, "barrier_eV": [1.83, 1.837, 1.807]}}, "run_times": ["r²SCAN relaxation and search for lower states of the perfect supercell, in the DFT code (256 atoms): 180 s on 32 vCPUs (AMD EPYC).", "r²SCAN relaxation and search for lower states, in the DFT code (255 atoms): 670 s on 32 vCPUs (AMD EPYC 9755).", "r²SCAN relaxations and searches for lower states under strain of the perfect supercell, in the DFT code, 8 runs (256 atoms): 357 to 1,077 s each on 32 vCPUs (AMD EPYC, AMD EPYC 9755, Intel Xeon).", "r²SCAN relaxations and searches for lower states under strain, in the DFT code (255 atoms): 4,043 s on 32 vCPUs (Intel Xeon 6975P-C).", "r²SCAN saddle search and search for lower states, in the DFT code (255 atoms): 1,570 s on 32 vCPUs (Intel Xeon 6975P-C).", "r²SCAN saddle searches and searches for lower states under strain, in the DFT code (255 atoms): 6,169 s on 32 vCPUs (Intel Xeon 6975P-C).", "HSE06 relaxation and search for lower states of the perfect supercell, in the DFT code (256 atoms): 62 s on one H200.", "HSE06 relaxation and search for lower states, in the DFT code (255 atoms): 87 s on one H100.", "HSE06 saddle search and search for lower states, in the DFT code (255 atoms): 85 s on one H100.", "PBEsol relaxation and search for lower states of the perfect supercell, in the DFT code (256 atoms): 256 s on 16 vCPUs (AMD EPYC).", "PBEsol relaxation and search for lower states, in the DFT code (255 atoms): 452 s on 16 vCPUs (AMD EPYC 9755).", "PBEsol saddle search and search for lower states, in the DFT code (255 atoms): 428 s on 16 vCPUs (AMD EPYC 9755)."]}